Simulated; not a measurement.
{"formula": "Sr2Bi2O2S3", "space_group": "C2/m", "property": "point defect", "of": {"defect": "S vacancy", "site": ["S", "4i", 0.3705, 0, 0.2865]}, "method": {"name": "r²SCAN supercell at one k-point, searched from several starting structures in PBEsol, corrected for its size, and set against HSE06's band edges", "program": "VASP 6.6.1, with our DFT code for the band edges and the permittivity, and pydefect 0.10.1 for the correction", "known_error": "Seven anion vacancies' levels were 0.6 eV from measured ones on average; formation energies were 0.5 eV off for Schottky and Frenkel pairs, nearly all in halides, and a like calculation of neutral oxygen vacancies was 0.8 eV off."}, "notes": ["Only the nearest neighbours are listed, so longer bonds may be left out.", "The remaining notes are on the crystal's structure and ground state.", "Without spin–orbit coupling, the gap in r²SCAN of a compound of Pb, Bi or Po can be far wider than the real one, as it is in PbTe and Bi₂Te₃.", "With spin–orbit coupling a gap in r²SCAN is usually too narrow, so it needn't be nearer the real one than the gap without."], "caution": "Some of these results are doubtful; see the notes after them.", "structure": {"cell": {"a": 13.143, "b": 3.981, "c": 9.514, "beta": 124.19}, "sites": [["Sr", "4i", 0.0981, 0, 0.3913], ["Bi", "4i", 0.3079, 0, 0.8642], ["O", "4i", 0.313, 0, 0.6509], ["S", "2a", 0, 0, 0], ["S", "4i", 0.3705, 0, 0.2865]], "relaxed_in": "r²SCAN", "starting_structure": "a calculated one, made by putting other elements into a structure from the Materials Project or the Crystallography Open Database and relaxing it with the learned potential PET-OMat"}, "values": {"host_band_gap_eV": 2.08, "stable_charges": [2, 0, -2], "further_charges_may_be_stable": true, "transition_levels": [{"charges": "+2/0", "above_valence_band_eV": 1.14, "below_conduction_band_eV": 0.94}, {"charges": "0/-2", "above_valence_band_eV": 1.73, "below_conduction_band_eV": 0.35}], "formation_energy_with_fermi_level_at_valence_band_top_eV": {"+2": -0.61, "+1": 0.6, "0": 1.66, "-1": 3.66, "-2": 5.13}, "formation_energy_with_fermi_level_in_mid_gap_eV": 1.47, "growth_for_these_energies": {"favours_the_defect": "most", "chemical_potentials_from_elements_at_0_K_eV": {"S": -0.77}, "in_equilibrium_with": ["elemental Bi", "solid SrS from the Materials Project", "solid SrSO₄ from the Materials Project"]}, "opposite_growth": {"chemical_potentials_from_elements_at_0_K_eV": {"S": -0.75}, "in_equilibrium_with": ["solid SrS from the Materials Project", "solid Sr₄Bi₆S₁₃ (structure by analogy)", "solid SrSO₄ from the Materials Project"], "adds_to_formation_energy_eV": 0.03}, "capture_of_a_carrier": {"charge_before": 0, "captures": "hole", "zero_phonon_line_eV": 1.07, "relaxation_energy_eV": 0.56, "mean_phonon_energy_meV": 23, "huang_rhys_factor": 24.1, "classical_barrier_to_nonradiative_capture_eV": 0.12, "emission_peak_if_radiative_eV": 0.51, "emission_width_at_300_K_eV": 0.41}}, "ground_state": {"method": "r²SCAN", "program": "our DFT code", "energy_above_hull_meV_per_atom": 0, "magnetic_order": "none"}, "notes_on_the_results": {"notes": ["Charges from +2 to −2 were calculated, in a supercell of 54 atoms whose images lie 10.0 Å apart. There, at one mean-value k-point, away from Γ, VASP relaxed 13 defect structures with PBEsol, and then, with r²SCAN, the best at each charge that the defect held. A relaxation stops, often at its first step in the second functional, once it is predicted to gain under 4 meV more in the first or 8 meV in the second, and that gain is counted. One that runs out of steps may have up to 50 meV left. The size correction (after Kumagai and Oba) uses a static permittivity of 12 to 109 by axis. Of two sites it is on the one that is lowest at a charge of +2, by 0.44 eV in PBEsol. Its other charges were started only there, and on another site its levels may differ.", "Aligned by the mean electrostatic potential, HSE06's valence-band top lies 0.25 eV below r²SCAN's, and its conduction-band bottom 0.04 eV above r²SCAN's, whose gap is 1.78 eV with the supercell's settings. These values leave out spin–orbit coupling, which narrows the ground state's gap by 0.47 eV. Unless it is said below, a deep level stays put while those edges move, so its depth changes by that edge's shift.", "The level (+2/0) takes more than one electron at once, but there the charge +1 lies 0.07 eV higher, so near that a negative U isn't shown. The level (0/−2) takes more than one electron at once (negative U), and there the charge −1 lies 0.26 eV higher.", "At a charge of +2, its 2 nearest Bi (at first 2.78 Å away) move about 0.15 Å outwards, and its 2 nearest Sr (at first 3.25 Å away) move about 0.1 Å outwards. At a charge of 0, its 2 nearest Bi (at first 2.78 Å away) move about 0.15 Å inwards, and its 2 nearest Sr (at first 3.25 Å away) move about 0.05 Å outwards. At a charge of −2, one S atom nearby moves 1.7 Å, to lie between two empty sites, and then has 4 Sr at 2.91 Å.", "At a charge of 0 the defect can capture a hole from the valence-band top, which frees 1.07 eV. The atoms then move, by 4.9 amu^½ Å in mass-weighted distance, and give 0.56 eV to phonons, so the emission peaks at 0.51 eV. Of that relaxation, 0.19 eV is the correction for the cell's size, mostly for the ions' polarisation beyond it. The motion and its forces are only those within the cell. By the forces that set off that motion, the phonons' mean energy is 23 meV, and so the Huang–Rhys factor is 24. That makes the band 0.27 eV wide at half its height in the cold, and 0.41 eV at 300 K. The two states' parabolas cross 0.12 eV up, which is the classical barrier to capture without light. Any error in HSE06's gap passes into these energies. This capture is at the level (+1/0), 1.07 eV above the valence-band top and 1.01 eV below the conduction-band bottom. That isn't among the levels above, since the state at a charge of +1 misses being stable by 0.07 eV where it comes nearest. In that state, with one unpaired electron and 55% of the atoms' spin on three Bi, its 2 nearest Bi (at first 2.78 Å away) move by under 0.05 Å on average, and its 2 nearest Sr (at first 3.25 Å away) move about 0.1 Å outwards. Stiff modes rule the phonons' mean energy, so the Huang–Rhys factor is a lower bound. In our tests in GaN, this method's emission peaks were 0.15 to 0.9 eV too low.", "A separate search, for the crystal's doping limits, found this defect lower, with a formation energy at the valence-band top of 3.24 eV at a charge of −1 and 4.64 eV at −2, though perhaps on another site. So a stable charge or a level may be missing or wrong here.", "O₂ is taken as no richer than at 1000 K and 1 bar, and all else is at 0 K. With the Fermi level less than 0.31 eV above the valence-band top its energy is below zero, so it would form until it had pushed the Fermi level back."]}, "run_times": {"this_property": ["Our DFT code, r²SCAN single point (9 atoms, 48 k-points): 7 s on 4 vCPUs (AMD EPYC).", "Our DFT code, HSE06 single point with band energies (9 atoms, 54 k-points, bands at 4 k-points): 1.7 min on 16 vCPUs (Intel Xeon).", "Our DFT code, r²SCAN single point with band energies (9 atoms, 108 k-points, bands at 4 k-points): 9 s on 4 vCPUs (Intel Xeon 6975P-C).", "Our DFT code, r²SCAN DFPT Γ-point phonons, permittivity and Born charges with their ground state (9 atoms, 81 k-points, further k-points of its own for the field's response): 54 s on 16 vCPUs (AMD EPYC).", "Our DFT code, r²SCAN DFPT Γ-point phonons with their ground state (9 atoms, 300 k-points): 41 s on 16 vCPUs (AMD EPYC).", "pydefect, finite-size charge corrections, 16 runs: 2 to 3 s each on 4 vCPUs (AMD EPYC), summing to 41 s.", "Its runs, timed or not, include those on the perfect crystal, and any on an element, but not those behind its hull of competing phases."]}}